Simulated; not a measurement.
{"subject": "Segregation of P in place of Al to the Σ5 (210)[001] symmetric tilt boundary of Al3Sc (L12)", "series": ["Guests in place of Al at the Σ5 (210)[001] symmetric tilt boundary of Al3Sc (L12), in which the guest changes", "P in place of Al at the grain boundaries of Al3Sc (L12), in which the boundary changes"], "method": "Plane-wave PAW r²SCAN, at a cutoff of 330 eV, with no spin–orbit coupling, zero-point energy or entropy. The periodic cell has 168 sites and one guest for every 1.12 nm² of the boundary, 9.1 Å from its images. Its size is fixed, and its second boundary, whose atoms are held, is 13.2 Å away. The learned potential PET-MAD proposed forms at the boundary from 52 starts. r²SCAN relaxed 6 of those forms, mostly the likeliest to be lowest. The perfect crystal, in a cell of 108 sites, was searched likewise. Throughout, the perfect crystal included, the guest replaces one Al atom. It may prefer another sort of site, which isn't compared here. A guest beside a vacancy wasn't tried, and a large one may lie lower there. Relaxations ran to 0.015 eV/Å, looser than the program's default, on 3 k-points with a Gaussian smearing of 0.25 eV. Each energy is a single point on 18 k-points, at a smearing of 0.15 eV, with a search for lower electronic states, extrapolated to no smearing. In those the program solves a few k-points and interpolates to the rest, which isn't its default, and the search's trials take a coarser mesh. The other cells' meshes are about as dense. The other methods are such single points on r²SCAN's lowest structures, scaled to their own volume of Al3Sc: PBEsol (300 eV, lengths × 0.9961) and RPBE (300 eV, lengths × 1.0128). Neighbours are an element's atoms up to 1.25 times as far as its nearest. A Bader charge is left out where the program warned that the basins are ill-defined. A segregation energy is a form's energy less that of the guest's lowest form in the perfect crystal, so a negative one means that the boundary binds it. Whether the guest would dissolve or precipitate isn't tested.", "known_errors": "In our tests on 6 cases in conducting compounds, twice the area moved the lowest segregation energy by 0.03 eV on average (3% of the mean size, and at most 0.05 eV), and the change in the work of separation by 0.02 eV on average (2% of the mean size, and at most 0.03 eV). Harder searches on other potentials found a form over 0.05 eV lower, in the bulk or at the boundary, in 1 of 20 random cases, and on the faces in 1 of 20. The wider cells were of NiAl, RuAl and TiN, the searches were in those, ZrN and TaN, and neither had a silicide or an antisite.", "lab_check": "Too few measurements could be compared to pass or fail our segregation energies in conducting compounds. Against the only one, a loosely measured free energy in NiAl, r²SCAN bound the guest too strongly, by 438% of the measured size.", "clean_boundary": {"method": "r²SCAN", "crystal": "L12", "sigma": 5, "disorientation_deg": 36.87, "energy_J_m2": 0.9, "excess_volume_A": 0.41, "work_of_separation_J_m2": 2.28, "roomiest_hole_radius_A": 2.34, "roomiest_hole_radius_in_the_bulk_A": 2.04, "repeat_in_coincidence_cells": 1, "found_by": "A search of 1,721 trials on interatomic potentials, ranked by the learned PET-MAD, varied the grains' slide, the boundary's number of atoms and its repeat, at the crystal's composition. r²SCAN relaxed the lowest candidates, and this is the lowest of those that ended soundly, or the simplest that ties with it. Another form lies within 3% of its energy."}, "in_the_perfect_crystal": [{"form": "in place of Al", "r²SCAN": {"site_without_the_guest": {"neighbours": "4 Sc at a mean 2.89 Å and 8 Al at a mean 2.89 Å", "Voronoi_volume_A3": 17.1}, "guest_to_neighbours_A": {"Sc": [2.77, 2.77, 2.77, 2.77], "Al": [2.94, 2.94, 2.94, 2.94, 2.95, 2.95, 2.95, 2.95]}, "guest_Voronoi_volume_A3": 16.9, "largest_move_of_the_host_A": 0.12, "guest_Bader_charge_e": -1.65}}], "at_the_boundary": [{"form": "in place of Al, 2.2 Å from the plane", "such_places_per_nm2": 5.36, "r²SCAN": {"site_without_the_guest": {"neighbours": "6 Al at a mean 2.77 Å and 4 Sc at a mean 2.90 Å", "Voronoi_volume_A3": 17.2}, "guest_to_neighbours_A": {"Al": [2.51, 2.67, 2.74, 2.74, 2.79], "Sc": [2.77, 2.77, 2.78, 2.78]}, "guest_Voronoi_volume_A3": 16.1, "largest_move_of_the_host_A": 0.19, "segregation_energy_eV": -0.97}}, {"form": "in place of Al, 1.3 Å from the plane", "such_places_per_nm2": 5.36, "r²SCAN": {"site_without_the_guest": {"neighbours": "6 Al at a mean 2.77 Å and 4 Sc at a mean 2.91 Å", "Voronoi_volume_A3": 17.1}, "guest_to_neighbours_A": {"Al": [2.46, 2.65, 2.85, 2.89, 2.9], "Sc": [2.72, 2.72, 2.79, 2.8]}, "guest_Voronoi_volume_A3": 16.3, "largest_move_of_the_host_A": 0.15, "guest_Bader_charge_e": -2.07, "segregation_energy_eV": -0.93}}, {"form": "in place of Al, 0.8 Å from the plane (the roomiest site)", "such_places_per_nm2": 5.36, "r²SCAN": {"site_without_the_guest": {"neighbours": "6 Al at a mean 2.71 Å and 4 Sc at a mean 3.19 Å", "Voronoi_volume_A3": 18.8}, "guest_off_that_site_A": 0.7, "guest_to_neighbours_A": {"Al": [2.4, 2.44, 2.59, 2.6, 2.6, 2.98], "Sc": [2.76, 2.77]}, "guest_Voronoi_volume_A3": 16.6, "largest_move_of_the_host_A": 0.45, "guest_Bader_charge_e": -2.43, "segregation_energy_eV": -0.48}}, {"form": "in place of Al, 3.9 Å from the plane", "such_places_per_nm2": 5.36, "r²SCAN": {"site_without_the_guest": {"neighbours": "8 Al at a mean 2.90 Å and 4 Sc at a mean 2.88 Å", "Voronoi_volume_A3": 17.0}, "guest_to_neighbours_A": {"Al": [2.71, 2.73, 2.75, 2.75, 2.96, 3.25, 3.28, 3.28], "Sc": [2.73, 2.73, 2.74, 2.74]}, "guest_Voronoi_volume_A3": 16.5, "largest_move_of_the_host_A": 0.18, "segregation_energy_eV": -0.28}}, {"form": "in place of Al, 2.9 Å from the plane", "such_places_per_nm2": 5.36, "r²SCAN": {"site_without_the_guest": {"neighbours": "8 Al at a mean 2.88 Å and 4 Sc at a mean 3.00 Å", "Voronoi_volume_A3": 17.5}, "guest_off_that_site_A": 0.37, "guest_to_neighbours_A": {"Al": [2.53, 2.7, 2.7, 2.76], "Sc": [2.83, 2.83, 2.93, 2.93]}, "guest_Voronoi_volume_A3": 17.2, "largest_move_of_the_host_A": 0.14, "segregation_energy_eV": -0.13}}, {"form": "in place of Al, 3.8 Å from the plane (the tightest site)", "such_places_per_nm2": 5.36, "r²SCAN": {"site_without_the_guest": {"neighbours": "8 Al at a mean 2.86 Å and 4 Sc at a mean 2.94 Å", "Voronoi_volume_A3": 16.9}, "guest_to_neighbours_A": {"Al": [2.64, 2.65, 2.96, 2.98, 2.99, 3.0, 3.02, 3.03], "Sc": [2.74, 2.79, 2.88, 2.88]}, "guest_Voronoi_volume_A3": 16.7, "largest_move_of_the_host_A": 0.16, "guest_Bader_charge_e": -1.82, "segregation_energy_eV": 0.03}}], "lowest_form": {"segregation_energy_eV": {"r²SCAN": -0.97, "PBEsol": -0.88, "RPBE": -0.86}, "agreement": "The methods agree on the sign. In r²SCAN, PBEsol and RPBE the boundary binds the guest. They span 0.11 eV, or 11% of the largest."}, "cohesion": {"method": "The cell is parted at the weakest cut that was found for the clean boundary (others may be as weak) by 13 Å of vacuum, with a dipole correction, and relaxed. The change in the work of separation is the guest's energy on the faces less that in its lowest form at the boundary (Rice and Wang's measure), so a positive one strengthens it and a negative one embrittles it. This is ideal brittle parting, with no plasticity, and it matters only as far as the guest gathers there. r²SCAN relaxed 3 of the potential's forms on the faces.", "lab_check": "Too few measurements could be compared to pass or fail our changes to cohesion in conducting compounds. r²SCAN had the right sign for 0 of 2 guests that mechanical tests find to strengthen NiAl's boundaries, or for 2 of 2 with the guest left where the cut finds it. No other compound was checked.", "with_the_guest_in_its_lowest_form_on_or_just_under_either_face": {"form": "in place of Al, 0.4 Å beneath the outermost plane of a face that ends in Al, though open to the vacuum", "r²SCAN": {"site_without_the_guest": {"neighbours": "4 Al at a mean 2.77 Å and 2 Sc at a mean 2.89 Å"}, "guest_off_that_site_A": 0.36, "guest_to_neighbours_A": {"Al": [2.57, 2.58, 2.61, 2.62], "Sc": [2.7, 2.71]}, "largest_move_of_the_host_A": 0.12, "guest_Bader_charge_e": -2.07, "change_in_work_function_eV": -0.12, "segregation_energy_eV": -1.79}, "change_in_work_of_separation_eV_per_guest": {"r²SCAN": -0.82, "PBEsol": -0.67, "RPBE": -0.75}, "at_this_coverage": {"r²SCAN": {"J_m2": -0.12, "percent_of_the_clean_work": -5.1}}, "agreement": "The methods agree on the sign. In r²SCAN, PBEsol and RPBE it lowers the work of separation of the boundary. They span 0.15 eV, or 18% of the largest."}, "with_the_guest_left_where_that_cut_finds_it": {"form": "in place of Al, 1.0 Å beneath the outermost plane of a face that ends in Al, though open to the vacuum", "r²SCAN": {"site_without_the_guest": {"neighbours": "5 Al at a mean 2.89 Å and 4 Sc at a mean 2.92 Å"}, "guest_off_that_site_A": 0.94, "guest_to_neighbours_A": {"Al": [2.41], "Sc": [2.75, 2.75, 2.79, 2.79]}, "largest_move_of_the_host_A": 0.4, "guest_Bader_charge_e": -1.82, "change_in_work_function_eV": 0.04, "segregation_energy_eV": -1.36}, "change_in_work_of_separation_eV_per_guest": {"r²SCAN": -0.39, "PBEsol": -0.17, "RPBE": -0.35}, "at_this_coverage": {"r²SCAN": {"J_m2": -0.06, "percent_of_the_clean_work": -2.4}}, "agreement": "The methods agree on the sign. In r²SCAN, PBEsol and RPBE it lowers the work of this parting, which isn't the easiest. They span 0.22 eV, or 56% of the largest."}}, "structure": {"about": "The lowest form at the boundary, relaxed in r²SCAN, in Å, from the guest outwards. The boundary is normal to z.", "cell": [[12.26, 0.0, 0.0], [0.0, 9.138, 0.0], [0.0, 0.0, 26.415]], "atoms": "P 0.00 0.00 0.00; Al 0.00 0.92 2.34; Al 0.00 -2.59 -0.65; Al -2.05 -0.82 -1.62; Al 2.05 -0.82 -1.62; Sc -1.99 -1.40 1.33; Sc 1.99 -1.40 1.33; Sc -1.95 1.89 -0.62; Sc 1.95 1.89 -0.62; Al 0.00 1.05 -2.58; Al 0.00 3.15 1.04; Al 0.00 -1.70 -3.41; Al 0.00 -1.52 3.51; Al 4.08 0.06 -0.02; Al -4.08 0.06 -0.02; Al 0.00 3.77 -1.61; Al 0.00 -3.59 2.03; Al -2.03 0.18 4.14; Al 2.03 0.18 4.14; Sc -2.03 -3.53 -2.49; Sc 2.04 -3.53 -2.49; Sc -2.04 0.13 -4.35; Sc 2.04 0.13 -4.35; Al -4.07 0.91 2.43; Al 4.08 0.91 2.43; Sc -2.04 3.07 3.13; Sc 2.05 3.07 3.13; Al -2.05 -4.38 0.33; Al 2.05 -4.38 0.33; Al -4.09 -2.61 -0.61; Al 4.09 -2.61 -0.61; Al -2.04 2.87 -3.42; Al 2.04 2.87 -3.42; Al -4.07 1.07 -2.55; Al 4.08 1.07 -2.55; Al -4.07 3.01 0.98; Al 4.07 3.01 0.99; Al 0.00 1.97 5.08; Al -4.07 -1.55 3.48; Al 4.07 -1.55 3.48; Al -4.09 -1.70 -3.40; Al 4.09 -1.70 -3.40; Al 0.00 1.97 -5.30; Al -4.06 3.78 -1.61; Al 4.07 3.78 -1.62; Al 4.07 -3.66 2.03; Al -4.08 -3.66 2.03; Sc -2.04 -2.59 5.19; Sc 2.04 -2.59 5.19; Al 0.00 -0.76 6.12; Al 0.00 -0.79 -6.15; Al -2.04 -2.61 -5.25; Al 2.04 -2.61 -5.25; Al 0.00 -4.45 -4.34; Al 0.00 -4.49 4.48; Al -6.13 -0.81 -1.59; Sc -6.13 -1.48 1.36; Sc -6.13 1.97 -0.70; Al -4.08 1.98 5.10; Al 4.09 1.98 5.10; Al -4.08 1.97 -5.30; Al 4.08 1.97 -5.30; Sc -2.04 1.05 6.98; Sc 2.04 1.05 6.98; Al -4.08 -0.76 6.11; Al 4.09 -0.76 6.11; Al -6.13 0.17 4.15; Al -4.08 -0.79 -6.14; Al 4.09 -0.79 -6.14; Al -4.08 -4.44 -4.34; Al -2.04 3.78 6.06; Al 2.04 3.78 6.06; Al 4.08 -4.44 -4.34; Al -2.04 1.08 -7.13; Al 2.04 1.08 -7.13; Sc -6.13 -3.54 -2.49; Sc -6.13 0.14 -4.35; Sc -6.13 3.09 3.11; Al -4.08 -4.49 4.49; Al -6.13 -4.40 0.33; Al 4.09 -4.49 4.49; Sc -2.04 3.80 -6.21; Sc 2.04 3.81 -6.21; Al -6.13 2.87 -3.44; Al 0.00 -3.49 7.04; Al 0.00 -3.52 -7.08; Al -2.04 -1.68 7.94; Al 2.05 -1.68 7.94; Al 0.00 2.89 7.88; Sc -2.04 -1.69 -7.98; Sc 2.05 -1.69 -7.98; Sc -6.13 -2.59 5.19; Al -6.13 -2.61 -5.25; Al 0.00 2.88 -8.10; Al 0.00 0.20 -8.71; Al 0.00 0.15 8.84; Al -4.08 -3.49 7.04; Al 4.09 -3.49 7.04; Al 4.09 -3.52 -7.07; Al -4.09 -3.52 -7.07; Al -4.08 2.89 7.88; Al 4.09 2.89 7.88; Sc -6.13 1.05 6.97; Al -6.13 3.78 6.06; Al -6.13 1.08 -7.13; Sc -6.13 3.80 -6.20; Al -4.08 2.88 -8.10; Al 4.09 2.88 -8.09; Al -4.08 0.20 -8.70; Al 4.09 0.20 -8.70; Al -4.08 0.15 8.84; Al 4.09 0.15 8.84; Al 0.00 -2.70 -9.70; Sc -2.04 -4.42 8.84; Sc 2.04 -4.42 8.84; Al 0.00 -2.59 9.79; Al -2.04 1.97 9.74; Al 2.05 1.97 9.74; Al -6.13 -1.68 7.93; Sc -6.13 -1.69 -7.98; Al -2.04 -4.45 -9.03; Al 2.05 -4.45 -9.03; Sc -2.04 1.76 -10.09; Sc 2.05 1.76 -10.09; Al -4.08 -2.70 -9.70; Al 4.09 -2.70 -9.70; Sc -2.04 -0.76 10.70; Sc 2.04 -0.76 10.70; Al -4.08 -2.59 9.79; Al 4.09 -2.59 9.79; Al 0.00 -0.61 -11.18; Al 0.00 3.79 10.63; Al 0.00 3.96 -10.75; Al 0.00 1.06 11.57; Sc -6.13 -4.42 8.84; Al -6.13 1.97 9.74; Al -6.13 -4.45 -9.03; Al -4.08 -0.61 -11.18; Al 4.09 -0.61 -11.18; Sc -6.13 1.76 -10.09; Al -4.08 3.79 10.63; Al 4.09 3.79 10.63; Al -4.08 3.96 -10.75; Al 4.09 3.96 -10.75; Al -2.04 -3.49 11.62; Al 2.04 -3.49 11.62; Al -4.09 1.06 11.56; Al 4.09 1.06 11.56; Sc -2.04 -2.81 -11.83; Sc 2.05 -2.81 -11.83; Sc -6.13 -0.76 10.70; Al 0.00 1.87 -12.22; Al 0.00 -1.69 12.59; Sc -2.04 2.88 12.47; Sc 2.05 2.88 12.47; Al -4.08 1.87 -12.22; Al 4.09 1.87 -12.22; Al -2.04 0.12 -12.89; Al 2.05 0.12 -12.89; Al -4.09 -1.69 12.59; Al 4.09 -1.69 12.59; Al -6.13 -3.49 11.62; Sc -6.13 -2.81 -11.83; Al 0.00 -4.36 13.20; Sc -6.13 2.88 12.47; Al -6.13 0.12 -12.89; Al -4.08 -4.36 13.20; Al 4.09 -4.36 13.19"}, "run_times": ["relaxations with the learned potential PET-MAD, which propose the guest's sites, 3 runs (108 to 168 atoms): 86 to 339 s each on 16 vCPUs (AMD EPYC).", "r²SCAN relaxation, 15 runs (108 to 168 atoms): 29 to 170 s each on 8 vCPUs (AMD EPYC).", "r²SCAN single point, with a search for lower electronic states, in the DFT code, 2 runs (108 atoms): 216 to 226 s each on 8 vCPUs (AMD EPYC).", "PBEsol stresses of the perfect crystal, for its lattice, in the DFT code (4 atoms): 5 s on 16 vCPUs (AMD EPYC).", "PBEsol single point, with a search for lower electronic states, in the DFT code, 2 runs (108 atoms): 72 to 84 s each on 8 vCPUs (AMD EPYC).", "RPBE stresses of the perfect crystal, for its lattice, in the DFT code (4 atoms): 5 s on 16 vCPUs (AMD EPYC).", "RPBE single point, with a search for lower electronic states, in the DFT code, 2 runs (108 atoms): 68 to 97 s each on 8 vCPUs (AMD EPYC).", "r²SCAN single point, with a search for lower electronic states, in the DFT code, 9 runs (168 atoms): 22 to 37 s each on one H200.", "r²SCAN single point, with a search for lower electronic states, in the DFT code (168 atoms): 26 s on one H100.", "PBEsol single point, with a search for lower electronic states, in the DFT code, 5 runs (168 atoms): 18 to 22 s each on one H200.", "RPBE single point, with a search for lower electronic states, in the DFT code, 3 runs (168 atoms): 21 to 31 s each on one H200.", "RPBE single point, with a search for lower electronic states, in the DFT code, 2 runs (168 atoms): 19 to 26 s each on one H100."]}